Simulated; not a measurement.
{"formula": "Ca2MgGa4Al3", "space_group": "P-4m2", "property": "plasma frequency and Fermi velocity", "method": {"name": "r²SCAN", "program": "The DFT code and BoltzTraP2 26.3.1", "known_error": "In our tests on 28 metals, its plasma frequencies missed the measured ones by 13% in the median and were mostly too high, most of all in the magnets Fe and FeSn, at 1.7 and 2.6 times the measured."}, "notes": ["BoltzTraP2 interpolated the bands from 4301 irreducible k-points. The sums over the Fermi surface are at 300 K, without spin–orbit coupling. The plasma frequency is Drude's, unscreened. All electrons are taken to have one mean free path λ, which isn't calculated. Correlations that make electrons heavier are left out."], "values": {"plasma_frequency_eV": 4.29, "rms_fermi_velocity_1e5_m_per_s": 8.32, "resistivity_times_mean_free_path_1e-16_ohm_m2": 23.9, "lowest_plasma_frequency_eV": 2.11, "highest_plasma_frequency_eV": 5.04, "resistivity_times_mean_free_path_along_best_axis_1e-16_ohm_m2": 17.8, "resistivity_times_mean_free_path_along_worst_axis_1e-16_ohm_m2": 76.1}, "structure": {"cell": {"a": 4.318, "c": 11.052}, "sites": [["Ca", "2g", 0, 0.5, 0.2599], ["Mg", "1a", 0, 0, 0], ["Ga", "1c", 0.5, 0.5, 0.5], ["Ga", "1d", 0, 0, 0.5], ["Ga", "2g", 0, 0.5, 0.8572], ["Al", "1b", 0.5, 0.5, 0], ["Al", "2g", 0, 0.5, 0.6329]], "relaxed_in": "r²SCAN", "starting_structure": "a calculated one from the Alexandria database"}, "ground_state": {"method": "r²SCAN", "program": "dft", "energy_above_hull_meV_per_atom": 35, "magnetic_order": "none"}, "notes_on_the_results": {"notes": ["The plasma frequency is 5.04 eV in the ab plane and 2.11 along c, with a root mean square of 4.29. On their own k-mesh, these sums have 0.21 states per eV and atom at the Fermi level.", "The resistivity times λ is 17.8 × 10⁻¹⁶ Ω m² in the ab plane and 76.1 along c, with a harmonic mean of 23.9."]}, "run_times": {"this_property": ["r²SCAN single point with band energies (10 atoms, 256 k-points, bands at 50 k-points): 22 s on 4 vCPUs (AMD EPYC).", "r²SCAN single point with band energies, 11 runs (10 atoms, 256 k-points): from 12 s (bands at 252 k-points) to 56 s (bands at 2,150 k-points) on 16 vCPUs (AMD EPYC), summing to 4.9 min.", "BoltzTraP2, band interpolation and Boltzmann transport, 5 runs (10 atoms, 5 bands): from 5 s (50 irreducible k-points) to 34 s (1,632 irreducible k-points) on 4 vCPUs (AMD EPYC), summing to 68 s.", "BoltzTraP2, band interpolation and Boltzmann transport (10 atoms, 5 bands, 4,301 irreducible k-points): 1.9 min on 32 vCPUs (AMD EPYC).", "Together these used 2.4 vCPU-hours."]}}